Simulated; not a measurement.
{"material": "Cu(001) on Mo₂N(100) (anti-anatase structure)", "family": "metal films on conducting carbides and nitrides", "design": {"metal": "Cu(001)", "substrate": "Mo2N(100)"}, "interface": "Cu(001) on Mo₂N(100) (anti-anatase structure)", "metal_structure": "fcc", "model": "A clean film on a clean face, at 0 K. It is strained to a common cell with at least six of its atoms to a layer, and never to a smaller one or a multiple of that, even where the two lattices match, so it usually meets the face at many different sites. The work of adhesion is the work to part them, or twice the metal's surface energy if that is less. The contact angle follows from it by the Young–Dupré equation.", "method": "r²SCAN+rVV10 with PAW at 450 eV, in the DFT code. The learned potential PET-MAD searched for the face's reconstruction and the film's placing, and DFT relaxed the lowest that it found, with the ceramic's lower half held and the film's outer layers rigid. There is no dipole correction. Each material's crystal and surface energy, and an insulator's band edges, were calculated once beforehand, and aren't among this design's timed runs.", "check_against_measurements": {"summary": "The work of adhesion was compared with published wetting, mostly read at second hand (Samsonov 1980, Xiao 1996, Nicholas 1998, Frage 2002, and others). Nearly all is of liquid drops, whose works were divided by 0.78, the median ratio of the liquids' measured tensions to the calculated surface energies. Only six pairs on these crystals were scored, too few for a verdict. Changes between Ag, Cu, Co and Ni on TiN were 0.89 J/m² off, against 1.68 for predicting none. The one change of substrate was 2.7 J/m² off, against a single doubtful angle for Co on ZrN, so the least change is supported only for a change of metal. On TiN and TiC, Ag, Cu, Co and Sn came out 0.5 to 1.2 J/m² too high. Pairs that reacted in the laboratory or were disputed were left out, though some are allowed here, such as Co on TiC. The angle was not scored, and the height is unchecked. Those six are all on the rock salt structure. Two that were found later, Cu on Mo₂C and Ag on Ti₂SnC, were missed by 0.1 and 0.2 J/m². The second was calculated to wet fully, so its value is just twice silver's surface energy. The other structures are unchecked, as are films of Sb, Bi and compounds.", "properties": {"work of adhesion": {"bar": "missed, with an error in a change of 1.30 J/m² where at most 0.45 was allowed, on 4 independent changes where 8 were needed", "least_change_taken_as_resolved": "1.5 J/m²"}}}, "known_limit": "The work to part is the strained film's, while the metal's surface energy is the unstrained one. The contact angle, the cap on the work of adhesion and any interface energy therefore mix the two, and may be biased where the strain changes the film's area by over 5%, as it does in this cell. The size of that bias wasn't calculated.", "caution": "Some of these results are doubtful; see the notes after them.", "work_of_adhesion_J_per_m2": 2.97, "work_to_part_J_per_m2": 2.97, "work_to_part_before_sides_relax_J_per_m2": 3.72, "work_to_part_by_PET_MAD_J_per_m2": 2.34, "given_back_as_sides_relax_J_per_m2": {"film": 0.49, "ceramic": 0.26}, "contact_angle_degrees": 62, "metal_surface_energy_J_per_m2": 2.02, "ceramic_surface_energy_mean_of_both_faces_J_per_m2": 2.39, "first_layer_above_highest_ceramic_atom_angstrom": 2.05, "first_layer_to_nearest_ceramic_atom": {"Cu–Mo": {"least_angstrom": 2.49, "mean_angstrom": 2.63, "film_atoms": 10, "film_atoms_near_the_least": 10, "near_means_within_angstrom": 0.35}, "Cu–N": {"least_angstrom": 2.14, "mean_angstrom": 2.93, "film_atoms": 10, "film_atoms_near_the_least": 2, "near_means_within_angstrom": 0.35}}, "in_the_top_angstrom_of_a_cell_of_the_bare_face": "2 N and 4 Mo", "area_angstrom2": 67.1, "film_principal_strains": [0.067, -0.0074], "angle_as_laid_between_film_shortest_in_plane_bond_and_face_shortest_repeat_degrees": 17.2, "k_mesh": [3, 3, 1], "crystals": ["Mo₂N is indexed in I41/amd, with a = 4.248 Å, c = 7.903 Å, as DFT relaxed it. It started from the Crystallography Open Database's entry 1541975, which PET-MAD relaxed first."], "structure_relaxed_by_PET_MAD": {"cell_angstrom": [[0.0, 7.903, 0.0], [-8.495, 0.0, 0.0], [0.0, 0.0, 25.02]], "elements": ["Mo", "Mo", "Mo", "Mo", "Mo", "Mo", "Mo", "Mo", "N", "N", "N", "N", "Mo", "Mo", "Mo", "Mo", "Mo", "Mo", "Mo", "Mo", "N", "N", "N", "N", "Mo", "Mo", "Mo", "Mo", "Mo", "Mo", "Mo", "Mo", "N", "N", "N", "N", "Mo", "Mo", "Mo", "Mo", "Mo", "Mo", "Mo", "Mo", "N", "N", "N", "N", "Cu", "Cu", "Cu", "Cu", "Cu", "Cu", "Cu", "Cu", "Cu", "Cu", "Cu", "Cu", "Cu", "Cu", "Cu", "Cu", "Cu", "Cu", "Cu", "Cu", "Cu", "Cu", "Cu", "Cu", "Cu", "Cu", "Cu", "Cu", "Cu", "Cu", "Cu", "Cu", "Cu", "Cu", "Cu", "Cu", "Cu", "Cu", "Cu", "Cu"], "positions_angstrom": [[-2.122, 0.014, 5.732], [-6.37, 0.014, 5.732], [-2.123, 4.14, 5.71], [-6.371, 4.14, 5.71], [-4.248, 1.969, 5.732], [-8.495, 1.969, 5.732], [-4.247, 5.746, 5.711], [-8.494, 5.746, 5.711], [-2.124, 2.104, 5.5], [-6.372, 2.104, 5.5], [-4.247, 7.781, 5.5], [-8.495, 7.781, 5.5], [-4.248, 3.841, 7.729], [0.0, 3.841, 7.729], [-4.248, 0.11, 7.729], [0.0, 0.11, 7.729], [-2.124, 6.038, 7.729], [-6.372, 6.038, 7.729], [-2.124, 1.866, 7.729], [-6.372, 1.866, 7.729], [-4.248, 5.928, 7.729], [0.0, 5.928, 7.729], [-2.124, 3.952, 7.729], [-6.372, 3.952, 7.729], [-2.116, 7.712, 9.879], [-6.383, 7.708, 9.873], [-2.116, 4.027, 10.004], [-6.362, 4.039, 9.978], [-4.243, 2.184, 9.883], [0.001, 2.168, 9.907], [-4.245, 5.854, 9.979], [-0.002, 5.836, 9.968], [-2.123, 1.91, 9.875], [-6.366, 1.913, 9.83], [-4.254, 0.076, 9.835], [-0.007, 0.058, 9.863], [-4.253, 3.776, 11.986], [-8.47, 3.808, 11.986], [-4.243, 0.027, 11.888], [-8.521, 0.152, 11.977], [-2.119, 6.118, 11.956], [-6.38, 6.134, 11.963], [-2.131, 1.948, 11.954], [-6.394, 1.904, 11.893], [-4.251, 5.869, 12.108], [0.005, 5.94, 12.028], [-2.103, 4.017, 12.13], [-6.358, 3.999, 12.065], [-8.743, 9.925, 13.967], [-8.375, 7.571, 14.502], [-7.46, 5.322, 14.37], [-6.403, 10.914, 14.294], [-12.643, 9.578, 13.795], [-10.746, 7.95, 13.841], [-10.027, 4.405, 14.228], [-6.169, 8.178, 13.874], [-13.128, 6.199, 14.168], [-12.485, 11.773, 14.587], [-8.302, 11.568, 15.927], [-7.352, 9.274, 15.978], [-6.457, 6.922, 15.984], [-5.732, 4.603, 16.037], [-10.782, 10.756, 15.954], [-9.946, 8.49, 16.059], [-9.184, 6.016, 16.028], [-13.407, 10.06, 16.065], [-12.455, 7.821, 15.855], [-11.58, 5.475, 16.003], [-9.098, 10.072, 17.739], [-8.248, 7.7, 17.739], [-7.399, 5.33, 17.739], [-6.549, 10.862, 17.739], [-11.647, 9.281, 17.739], [-10.797, 6.91, 17.739], [-9.948, 4.539, 17.739], [-5.7, 8.491, 17.739], [-13.346, 6.12, 17.739], [-12.496, 11.652, 17.739], [-8.248, 11.652, 19.52], [-7.399, 9.281, 19.52], [-6.549, 6.91, 19.52], [-5.7, 4.539, 19.52], [-10.797, 10.862, 19.52], [-9.948, 8.491, 19.52], [-9.098, 6.12, 19.52], [-13.346, 10.072, 19.52], [-12.496, 7.7, 19.52], [-11.647, 5.33, 19.52]]}, "structure_relaxed_by_DFT": {"cell_angstrom": [[0.0, 7.903, 0.0], [-8.495, 0.0, 0.0], [0.0, 0.0, 25.02]], "elements": ["Mo", "Mo", "Mo", "Mo", "Mo", "Mo", "Mo", "Mo", "N", "N", "N", "N", "Mo", "Mo", "Mo", "Mo", "Mo", "Mo", "Mo", "Mo", "N", "N", "N", "N", "Mo", "Mo", "Mo", "Mo", "Mo", "Mo", "Mo", "Mo", "N", "N", "N", "N", "Mo", "Mo", "Mo", "Mo", "Mo", "Mo", "Mo", "Mo", "N", "N", "N", "N", "Cu", "Cu", "Cu", "Cu", "Cu", "Cu", "Cu", "Cu", "Cu", "Cu", "Cu", "Cu", "Cu", "Cu", "Cu", "Cu", "Cu", "Cu", "Cu", "Cu", "Cu", "Cu", "Cu", "Cu", "Cu", "Cu", "Cu", "Cu", "Cu", "Cu", "Cu", "Cu", "Cu", "Cu", "Cu", "Cu", "Cu", "Cu", "Cu", "Cu"], "positions_angstrom": [[-2.122, 0.014, 5.732], [-6.37, 0.014, 5.732], [-2.123, 4.14, 5.71], [-6.371, 4.14, 5.71], [-4.248, 1.969, 5.732], [-8.495, 1.969, 5.732], [-4.247, 5.746, 5.711], [-8.494, 5.746, 5.711], [-2.124, 2.104, 5.5], [-6.372, 2.104, 5.5], [-4.247, 7.781, 5.5], [-8.495, 7.781, 5.5], [-4.248, 3.841, 7.729], [0.0, 3.841, 7.729], [-4.248, 0.11, 7.729], [0.0, 0.11, 7.729], [-2.124, 6.038, 7.729], [-6.372, 6.038, 7.729], [-2.124, 1.866, 7.729], [-6.372, 1.866, 7.729], [-4.248, 5.928, 7.729], [0.0, 5.928, 7.729], [-2.124, 3.952, 7.729], [-6.372, 3.952, 7.729], [-2.12, 7.726, 9.884], [-6.385, 7.732, 9.876], [-2.114, 4.034, 9.946], [-6.376, 4.054, 9.926], [-4.25, 2.164, 9.875], [0.001, 2.144, 9.902], [-4.25, 5.847, 9.934], [-0.005, 5.824, 9.918], [-2.128, 1.934, 9.904], [-6.369, 1.944, 9.858], [-4.251, 0.049, 9.862], [-0.007, 0.031, 9.875], [-4.248, 3.791, 11.975], [-8.469, 3.841, 11.998], [-4.248, 0.016, 11.905], [-8.508, 0.177, 11.982], [-2.122, 6.068, 11.961], [-6.398, 6.082, 11.959], [-2.134, 1.919, 11.958], [-6.388, 1.864, 11.922], [-4.26, 5.864, 12.087], [-0.007, 5.966, 11.958], [-2.103, 3.994, 12.081], [-6.354, 3.966, 12.0], [-8.751, 9.928, 13.954], [-8.382, 7.556, 14.469], [-7.4, 5.319, 14.358], [-6.403, 10.886, 14.284], [-12.656, 9.573, 13.763], [-10.74, 7.941, 13.795], [-9.973, 4.436, 14.22], [-6.173, 8.142, 13.861], [-13.224, 6.131, 14.154], [-12.461, 11.754, 14.542], [-8.277, 11.566, 15.892], [-7.349, 9.258, 15.943], [-6.464, 6.907, 15.962], [-5.698, 4.58, 16.013], [-10.759, 10.775, 15.921], [-9.946, 8.493, 16.008], [-9.16, 6.019, 16.009], [-13.382, 10.047, 16.027], [-12.455, 7.794, 15.782], [-11.559, 5.468, 15.938], [-9.086, 10.063, 17.68], [-8.236, 7.692, 17.68], [-7.387, 5.321, 17.68], [-6.537, 10.853, 17.68], [-11.634, 9.272, 17.68], [-10.785, 6.901, 17.68], [-9.935, 4.53, 17.68], [-5.688, 8.482, 17.68], [-13.334, 6.111, 17.68], [-12.484, 11.643, 17.68], [-8.236, 11.643, 19.46], [-7.387, 9.272, 19.46], [-6.537, 6.901, 19.46], [-5.688, 4.53, 19.46], [-10.785, 10.853, 19.46], [-9.935, 8.482, 19.46], [-9.086, 6.111, 19.46], [-13.334, 10.063, 19.46], [-12.484, 7.692, 19.46], [-11.634, 5.321, 19.46]]}, "notes_on_the_results": {"warnings": ["The first layer's atoms have moved sideways against one another by 0.5 Å in rms, so that layer has turned or rearranged under the rest of the film, and the results are for that structure. In PET-MAD this placing takes 2.34 J/m² to part, against a median of 2.29 for all 16."]}, "run_times": ["search of a film's placings with PET-MAD (88 atoms): 62 s on 16 vCPUs (Intel Xeon).", "r²SCAN+rVV10 relaxation of a slab, 5 runs (40 to 88 atoms): 111 to 890 s each on 16 vCPUs (Intel Xeon)."]}